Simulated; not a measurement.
{"formula": "Na3In3CrO8", "space_group": "R-3m", "property": "Bader charges", "method": {"name": "r²SCAN+U (U = 1 eV on Cr), with Bader's analysis of the density", "program": "our DFT code", "known_error": "In our tests on over 100 crystals, our DFT code's and VASP's mean charges of an element differed by 0.01 e in the median, and by about 0.3 e at most, in perchlorates, where our DFT code's match a calculation with all the electrons."}, "notes": ["Sites are numbered by element in the order of the structure's list, and are given only where an element's atoms differ by 0.05 e or more.", "A Bader charge is not an oxidation state: in a salt it's usually smaller, and in an alloy it also counts how the atoms share the space.", "Our own script averages the atoms' charges, and gives any maximum of the density on a bond between two like atoms of a non-metal or metalloid to those atoms.", "The remaining notes are on the crystal's structure and ground state.", "In our tests on oxides, the gap in r²SCAN with a U missed measured ones by 0.5 eV on average, and was about as often too wide as too narrow.", "r²SCAN+U can choose the wrong magnetic order, or give one to a crystal that really has none."], "structure": {"cell": {"a": 6.34, "c": 16.322}, "sites": [["Na", "9d", 0.5, 0, 0.5], ["In", "9e", 0.5, 0, 0], ["Cr", "3a", 0, 0, 0], ["O", "6c", 0, 0, 0.2628], ["O", "18h", 0.1496, 0.8504, 0.0652]], "relaxed_in": "r²SCAN+U (U = 1 eV on Cr)", "starting_structure": "a calculated one from the Alexandria database"}, "values": {"mean_charges_e": {"Na": 0.87, "In": 1.9, "Cr": 2.07, "O": -1.3}, "charges_of_unlike_sites_e": {"O1": -1.34, "O2": -1.29}, "mean_basin_volumes_Å3": {"Na": 8.1, "In": 12.1, "Cr": 6.9, "O": 15.1}}, "ground_state": {"method": "r²SCAN+U", "program": "our DFT code", "energy_above_hull_meV_per_atom": 82, "magnetic_order": "antiferromagnetic"}, "run_times": {"this_property": ["Our DFT code, r²SCAN+U single point with Bader charges (30 atoms, 108 k-points, spin-polarised): 87 s on 16 vCPUs (Intel Xeon)."]}}